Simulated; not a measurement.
{"series": "The residual resistivity of conductors with F between the sites, about 6 for each 100 of all the crystal's sites", "what_changes": "the host", "about": "These values are gathered from the members' own records, and the series may have further members that aren't given here. A pair of members is compared in the methods that have both. The methods disagree on it if two put it in opposite orders, each by more than any stated margin, and it's otherwise too close to tell if one is within that margin. Signs are counted likewise. A percentage is null where the mean size is within the margin. Agreement between methods doesn't show that they're right.", "quantities": [{"quantity": "the residual resistivity, in µΩ·cm", "methods_and_checks": ["The Kubo–Greenwood formula on plane-wave DFT in VASP, with our own extrapolation from an added scattering rate η to none, in three random supercells of about 200 sites, with their atoms at rest after relaxations by a learned potential and then PBEsol. That potential alone chose the place between the sites. The cells' scatter leaves a value unsure by several per cent or more, in all the methods alike, so close members' order is unsure. We didn't calculate whether a crystal would hold so much disorder. We compared about 680 of our results with about 3 defects for each 100 sites, in PBEsol, with the dilute limit by another method and program, which they needn't match exactly. In hosts with ample carriers, about 530 defects with no spin gave a median of 0.99 times that limit, with four fifths between 0.78 and 1.22 times, and all between 0.3 and 2.5. Another 70 weak scatterers, whose limit is under 5 µΩ·cm, gave 0.8 to 2.3 times, and 34 that were run with spin 0.2 to 1.9. In semimetals and other hosts with few carriers, 46 gave 0.1 to 3.3 times. That leaves out the cases that we call unresolved and ten whose guests lay in another place, and no larger amount was compared. The functionals share these errors, so their spread is no bound on them. This method narrowly passed its lab check on crystals. r²SCAN (or PBEsol, for three with moments) was off by a factor of 1.32 on average, where our limit for passing is 1.35, against the measured residual resistivities of 21 crystals with 2 to 26% of vacancies or solutes. It gave 0.6 to 1.3 times the measured value, but 3.5 times for one nitride whose perfect crystal is unstable. It put in the right order all ten pairs that differ only in amount, and whose measured values differ by over 20%. None had interstitials or exchanged atoms, and none was of NiAl, TiN, Ru, Mo, Rh or Ir."], "members": [{"member": "Al3Sc (L12), with 5.8 for each 100 of all its sites"}, {"member": "Al3Zr (D023), with 5.8 for each 100 of all its sites", "r²SCAN": 92.0, "PBEsol": 93.2, "LDA": 93.5}, {"member": "CuAl2 (θ phase), with 6.2 for each 100 of all its sites", "r²SCAN": 22.2, "PBEsol": 20.6, "LDA": 20.0}, {"member": "Nb (bcc), with 6.0 for each 100 of all its sites", "r²SCAN": 34.6, "PBEsol": 33.7, "LDA": 33.2}, {"member": "Ta (bcc), with 6.0 for each 100 of all its sites", "r²SCAN": 36.4, "PBEsol": 34.7, "LDA": 34.1}]}]}